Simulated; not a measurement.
{"formula": "BaSrTaN3", "space_group": "C2/c", "property": "Bader charges", "method": {"name": "r²SCAN, with Bader's analysis of the density", "program": "our DFT code", "known_error": "In our tests on over 100 crystals, our DFT code's and VASP's mean charges of an element differed by 0.01 e in the median, and by about 0.3 e at most, in perchlorates, where our DFT code's match a calculation with all the electrons."}, "notes": ["A Bader charge is not an oxidation state: in a salt it's usually smaller, and in an alloy it also counts how the atoms share the space.", "Our own script averages the atoms' charges, and gives any maximum of the density on a bond between two like atoms of a non-metal or metalloid to those atoms.", "The values leave out spin–orbit coupling.", "The remaining notes are on the crystal's structure and ground state.", "The gap in r²SCAN is typically 20 to 30% too narrow, by our tests."], "values": {"mean_charges_e": {"Ba": 1.42, "Sr": 1.44, "Ta": 2.45, "N": -1.77}, "mean_basin_volumes_Å3": {"Ba": 25.6, "Sr": 16.9, "Ta": 11.4, "N": 17.1}}, "structure": {"cell": {"a": 6.156, "b": 12.045, "c": 5.786, "beta": 101.03}, "sites": [["Ba", "4e", 0, 0.2472, 0.25], ["Sr", "4e", 0, 0.5787, 0.25], ["Ta", "4e", 0, 0.9491, 0.25], ["N", "4e", 0, 0.7885, 0.25], ["N", "8f", 0.2099, 0.0374, 0.4932]], "relaxed_in": "r²SCAN", "starting_structure": "a calculated one from the Alexandria database"}, "ground_state": {"method": "r²SCAN", "program": "our DFT code", "energy_above_hull_meV_per_atom": 56, "magnetic_order": "none"}, "run_times": {"this_property": ["Our DFT code, r²SCAN single point with Bader charges (12 atoms, 192 k-points): 22 s on 4 vCPUs (AMD EPYC)."]}}